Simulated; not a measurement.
{"formula": "U(PO4)F2", "space_group": "Pmmn", "property": "orbital make-up of the electronic states", "method": {"name": "r²SCAN+rVV10, with Löwdin's projections of the states", "program": "our DFT code", "known_error": "In our tests on 61 crystals, our DFT code and VASP agreed within 0.05 eV on a centre and 1 point on a share nine times in ten, but another choice of orbitals often changes a share by 10 to 60% of itself, and typically moves a centre by 0.1 eV, or by 0.3 for an early metal's d and 0.7 for a metal's p."}, "notes": ["Our DFT code projects the states on free atoms' orbitals, made orthogonal by Löwdin's method, and our own script averages over energy, so counts and shares are approximate.", "A shell's centre is the mean energy of the middle 80% of its filled states, over all its element's atoms, and its marks are the means around their 10% and 90% points. Its count includes its share of the bonds, so a formally empty shell has one too.", "What a shell has below the lowest energy that is counted, as in the 2s bands of N, O and F, is left out, so its count can be short.", "Energies are from the valence-band top, and states are counted down to −12 eV. A shell may have gaps between its marks, so its centre is a mean and needn't be a level. Weight in a distant band can pull a mark far out, and the centre too.", "In reality the 5f states of U are much changed by spin–orbit coupling and by correlation, which are left out, so their figures are only a rough guide.", "The shares of the highest filled and the lowest empty state are means over any states that are degenerate with them. Those within 0.3 eV can differ, since a flatter band nearby can outweigh that state.", "The rest of the states lies in shells that aren't named, such as most elements' outer s, or in no orbital, as between the atoms. Most metals' empty p shells aren't projected on, so their neighbours' counts and shares take in part of that weight.", "The d shell of U is wide enough to take in part of the neighbours' states, so its weight in the filled states can be too high.", "The remaining notes are on the crystal's structure and ground state.", "A partly filled 5f shell has several states in r²SCAN, and a calculation can end in one that is up to 0.1 eV per atom above the lowest, with another gap and another ranking of the magnetic orders.", "The ground state's moments on uranium are the spins alone, without the orbital moments that spin–orbit coupling brings. The real moments on uranium, and their order, may be quite different, or they may vanish.", "r²SCAN puts the filled 5f levels of uranium too high and the empty ones too low, so the real gap may be much wider than r²SCAN's, as it was by 1.5 to 2 eV in our tests of three dioxides.", "With spin–orbit coupling a gap in r²SCAN+rVV10 is usually too narrow, so it needn't be nearer the real one than the gap without.", "r²SCAN+rVV10 can choose the wrong magnetic order, or give one to a crystal that really has none."], "caution": "The crystal's structure or ground state is in some doubt; see the notes after the results.", "values": {"filled_shells": {"U 6d": {"electrons_per_atom": 1.4, "centre_eV": -5.1, "lower_mark_eV": -7.9, "upper_mark_eV": -3.1}, "U 5f": {"electrons_per_atom": 2.5, "centre_eV": -2.27, "lower_mark_eV": -5.2, "upper_mark_eV": 0.0}, "P 3p": {"electrons_per_atom": 1.0, "centre_eV": -6.26, "lower_mark_eV": -7.2, "upper_mark_eV": -3.8}, "O 2p": {"electrons_per_atom": 4.8, "centre_eV": -3.95, "lower_mark_eV": -7.3, "upper_mark_eV": -1.9}, "F 2p": {"electrons_per_atom": 5.3, "centre_eV": -4.15, "lower_mark_eV": -5.1, "upper_mark_eV": -3.2}}, "shares_within_0.3_eV_of_the_valence_band_top_percent": {"U 5f": 99, "the rest": 1}, "shares_within_0.3_eV_of_the_conduction_band_bottom_percent": {"U 5f": 89, "O 2p": 5, "F 2p": 3, "P 3p": 1, "the rest": 2}, "shares_of_the_highest_filled_state_percent": {"U 5f": 99, "the rest": 1}, "shares_of_the_lowest_empty_state_percent": {"U 5f": 91, "O 2p": 2, "F 2p": 2, "P 3p": 2, "the rest": 3}}, "structure": {"origin_choice": 2, "cell": {"a": 5.6, "b": 6.859, "c": 7.048}, "sites": [["U", "2a", 0.25, 0.25, 0.2438], ["P", "2b", 0.25, 0.75, 0.0975], ["O", "4e", 0.25, 0.567, 0.2208], ["O", "4f", 0.5255, 0.25, 0.0291], ["F", "4f", -0.0031, 0.25, 0.4473]], "relaxed_in": "r²SCAN+rVV10", "starting_structure": "a calculated one from the Alexandria database"}, "ground_state": {"method": "r²SCAN+rVV10", "program": "our DFT code", "energy_above_hull_meV_per_atom": 0, "magnetic_order": "antiferromagnetic", "kind_of_order_is_decided_in_this_method": false}, "notes_on_the_results": {"notes": ["The remaining notes are on the crystal's structure and ground state.", "The magnetic order is undecided, since the lowest states are too close to rank with confidence.", "The gap depends on the order: in r²SCAN+rVV10 and on the same k-points, another state, with a net moment of 1.0 μB per formula unit, has a gap that is 0.10 eV narrower."]}, "run_times": {"this_property": ["Our DFT code, r²SCAN+rVV10 single point with density of states (32 atoms, 36 k-points, 392-point k-mesh for the density of states, spin-polarised): 3.4 min on 16 vCPUs (Intel Xeon)."]}}